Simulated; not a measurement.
{"property": "hyperfine couplings of a paramagnetic defect, as ESR and ENDOR would see them", "host": "bixbyite Y₂O₃", "formula": "Y2O3", "defect": "Bi on a site of Y", "symbol": "Bi_Y", "charge": -1, "spin_S": "1/2", "lies_on": "site 1 of Y's 2 kinds (6 O at a mean 2.28 Å in the crystal)", "method": "Every coupling is calculated by DFT, and not measured, in the plane-wave PAW program VASP 6.6.1 (a patched build), with the tensors as in Szász, Hornos, Marsman and Gali (Phys. Rev. B 88, 075202). Each is under its method's name: the screened hybrid HSE06; DD-PBE0, an unscreened hybrid with a share of 1/ε∞ = 0.267 of exact exchange (with ε∞ from r²SCAN in our DFT code); the meta-GGA r²SCAN; or the GGA PBEsol. With less exact exchange a trapped carrier tends to spread further. The cell has 160 sites, on r²SCAN's lattice from our DFT code, with the Γ point alone, a cutoff of 400 eV and the PAW files Bi_d, O and Y_sv. The starting structure and the spin came from an earlier search over sites, shapes and spins, in r²SCAN and HSE06 in our DFT code. HSE06 relaxed it at that spin, aiming at forces under 0.05 eV/Å. Each method was then made self-consistent at that one structure and spin, from HSE06's orbitals. The contact term includes VASP's perturbative term for the core's polarisation at O, which VASP finds with a GGA's potential in every method. It leaves out the frozen core's polarisation at Bi and Y. No quadrupole coupling is given for Bi, as the field gradient there depends too much on the PAW file or on spin–orbit coupling. The calculation is scalar-relativistic, with no spin–orbit coupling, and so has no g shift and no orbital term. It has no vibrations either. Nuclear spins, moments and abundances are from EasySpin's table, after Stone (IAEA INDC(NDS)-0658 and 0650).", "lab_check": "For nuclei other than transition-metal guests' own, the method passed its check against 73 measured couplings of 45 centres: HSE06's median error in a coupling's size was 7%, with 65 within 30%. DD-PBE0's was 7%, r²SCAN's 10% and PBEsol's 19%. HSE06's median error in 16 measured quadrupole couplings' sizes was 8%, and 58 of 71 centres had the point group of their source's model. Signs weren't checked, and many of the measured values were read from abstracts or from others' tables. Another 8 measured centres have no finished calculation.", "known_error": "In tests in HSE06 on a few centres, the largest coupling of the atom with the most spin changed by up to 7% in a cell twice as large (5 centres, in SiC, AlN, Si₃N₄ and HfO₂), by up to 3% with a higher cutoff and finer grids (9 centres), and by under 1% when relaxed further (10). In the first two of those tests, weaker couplings changed by up to 11% and 6%. All of those were at the Γ point. For five more centres in smaller cells of InGaZnO₄, In₂O₃ and ZnO, three of them at a mean-value point, the higher cutoff and finer grids changed none by over 4%. In narrower gaps the spin reaches further, and the errors are larger: for Se⁺ in Si, in PBEsol, 512 sites on a mesh changed the nearest Si's coupling by about 20%, and a weaker one by over a factor of two. Each PAW file was tested on a few small radicals or free ions, against all-electron X2C in PySCF in the same functional, with the coupling's operator by our own code. Each isotope below has VASP's error in a for the worst test with s-like spin, and for the worst with pure p or d spin, whose a comes from polarisation alone, where there was such a test. Those errors are percentages of the all-electron HSE06 value, and a positive one lies on the side away from zero. With p or d spin, much of r²SCAN's and PBEsol's difference from HSE06 in a is this error in the core's treatment, so b and the atoms' spins compare the functionals more fairly. The field gradients weren't tested in that way. Quadrupole couplings of B, Zn, Ga, Ge and In may be somewhat off. Searching 47 defects again, with three times the random moves, found a state that was over 0.1 eV lower at 5 of their 154 stable charges (3%), all in oxides.", "definitions": "Couplings are for H = S·A·I, with the state's whole spin S, and include the sign of the isotope's magnetic moment. The isotropic part a is the contact term. The axial part b is half of the dipolar principal value of largest size, so an axial tensor has a + 2b along its axis and a − b across it. At g = 2, 28.0 MHz splits a line by 1 mT. Vzz is the electric field gradient's principal value of largest size, and η is |Vxx − Vyy|/|Vzz|. In the methods other than HSE06, b and Vzz are from the principal values whose axes lie nearest to HSE06's. An atom's spin is the net spin, in electrons, of all the space that is nearer to it than to any other atom, so a vacancy's is shared among its neighbours. The parts by angular momentum are those within its PAW sphere, which misses much of a diffuse orbital and can take in some of a neighbour's. Places are in Å from the defect's middle. They and the axes are in the Cartesian frame of the primitive cell below. A small v is a vacancy.", "notes": ["In the search this charge was never the lowest, at any Fermi level in the gap, so it would be seen only out of equilibrium, as after light or irradiation."], "structure_in_HSE06": {"in_words": "One Bi lies 0.30 Å from a 6-fold site of Y, with 6 O at 2.37 to 2.61 Å.", "atoms_as_element_x_y_z_spin": ["Bi 0.00 0.00 0.00 0.46", "O -1.41 -1.43 -1.27 0.06", "O 1.27 1.41 -1.43 0.06", "O 1.43 -1.27 1.41 0.06", "O -1.76 1.61 -1.05 0.05", "O -1.61 -1.05 1.76 0.05", "O 1.05 1.76 1.61 0.05"]}, "spin_on_all_atoms_by_element": {"HSE06": {"Bi": 0.46, "O": 0.44, "Y": 0.1}, "DD-PBE0": {"Bi": 0.46, "O": 0.44, "Y": 0.1}, "r²SCAN": {"Bi": 0.45, "O": 0.45, "Y": 0.1}, "PBEsol": {"Bi": 0.41, "O": 0.46, "Y": 0.13}}, "isotopes": {"²⁰⁹Bi": {"I": "9/2", "γ/2π_MHz/T": 6.962, "Q_barn": -0.516, "natural_abundance_percent": 100.0, "tests_on_radicals": {"with s-like spin": {"all_electron_a_in_HSE06_MHz": 4787, "VASP's_error_percent": {"HSE06": 11, "r²SCAN": 16, "PBEsol": 15}}, "with pure p spin": {"all_electron_a_in_HSE06_MHz": -1416, "VASP's_error_percent": {"HSE06": 11, "r²SCAN": 11, "PBEsol": 9}}, "VASP's_error_in_b_in_HSE06_percent": 3}}, "¹⁷O": {"I": "5/2", "γ/2π_MHz/T": -5.774, "Q_barn": -0.0256, "natural_abundance_percent": 0.038, "tests_on_radicals": {"with s-like spin": {"all_electron_a_in_HSE06_MHz": -275, "VASP's_error_percent": {"HSE06": 3, "r²SCAN": 15, "PBEsol": 6}}, "with pure p spin": {"all_electron_a_in_HSE06_MHz": -58.8, "VASP's_error_percent": {"HSE06": 5, "r²SCAN": 69, "PBEsol": 19}}, "VASP's_error_in_b_in_HSE06_percent": 2}}, "⁸⁹Y": {"I": "1/2", "γ/2π_MHz/T": -2.095, "natural_abundance_percent": 100.0, "tests_on_radicals": {"with pure d spin": "none", "with s-like spin": {"all_electron_a_in_HSE06_MHz": -782, "VASP's_error_percent": {"HSE06": 3, "r²SCAN": 4, "PBEsol": 3}}, "VASP's_error_in_b_in_HSE06_percent": 8}}}, "about_the_shells": "No symmetry was imposed on the runs. The approximate point group has those of the crystal's operations that keep the nearby atoms within 0.07 Å (0.2 Å in a flexible network, if its bonds match), and the main spins and their couplings within 15%, in HSE06 or on a mesh if one was run. Spins and tensors are averaged over it, since the supercell and its k-point often have less symmetry than the defect. Where they split like nuclei by more than that, the group found is too low. A shell is the nuclei of one element that lie about as far from the defect's middle and whose principal values match within about 5% of the largest, by symmetry or by chance. Its values are their mean, and its place, neighbours and axis are those of one of them. Only the defect's own atoms, those with the most spin and the most strongly coupled are given, and none that lies nearly as close to the defect's image in the next cell. The values are for one frozen structure, whose spin can be gathered on fewer atoms than ESR finds. A real centre that hops or tunnels between like distortions shows their average, and one on another of the host's sites may differ.", "approximate_point_group": "C3", "shells": [{"nucleus": "²⁰⁹Bi", "count": 1, "role": "the defect's own and the one with the most spin in HSE06", "place_Å": "0.00 0.00 0.00", "neighbours": "6 O at 2.37 to 2.61 Å", "spin_on_each_atom": {"HSE06": 0.461, "DD-PBE0": 0.462, "r²SCAN": 0.452, "PBEsol": 0.41}, "spin_in_its_sphere_in_HSE06": {"s": -0.003, "p": 0.292, "d": 0.003}, "isotropic_a_MHz": {"HSE06": -1599, "DD-PBE0": -1588, "r²SCAN": -1867, "PBEsol": -919}, "axial_b_MHz": {"HSE06": 615, "DD-PBE0": 618, "r²SCAN": 610, "PBEsol": 536}, "principal_values_in_HSE06_MHz": [-2214, -2214, -370], "axis_of_b_in_HSE06": "0.58 -0.58 -0.58"}, {"nucleus": "¹⁷O", "count": 3, "place_Å": "-1.61 -1.05 1.76", "from_the_nearest_atom_with_the_most_spin_Å": 2.61, "neighbours": "3 Y at 2.19 to 2.28 Å", "spin_on_each_atom": {"HSE06": 0.049, "DD-PBE0": 0.049, "r²SCAN": 0.049, "PBEsol": 0.049}, "spin_in_its_sphere_in_HSE06": {"s": 0.004, "p": 0.026}, "isotropic_a_MHz": {"HSE06": -31.2, "DD-PBE0": -31.5, "r²SCAN": -34.0, "PBEsol": -28.4}, "core's_part_of_a_in_HSE06_MHz": 3.94, "axial_b_MHz": {"HSE06": -5.43, "DD-PBE0": -5.5, "r²SCAN": -5.67, "PBEsol": -5.08}, "principal_values_in_HSE06_MHz": [-42.1, -25.8, -25.8], "axis_of_b_in_HSE06": "0.42 0.79 -0.46", "quadrupole_coupling_eQVzz/h_MHz": {"HSE06": -1.85, "DD-PBE0": -1.85, "r²SCAN": -1.92, "PBEsol": -1.9}, "η_in_HSE06": 0.22}, {"nucleus": "¹⁷O", "count": 3, "place_Å": "-1.41 -1.43 -1.27", "from_the_nearest_atom_with_the_most_spin_Å": 2.37, "neighbours": "3 Y at 2.20 to 2.30 Å and 1 Bi at 2.37 Å", "spin_on_each_atom": {"HSE06": 0.059, "DD-PBE0": 0.059, "r²SCAN": 0.059, "PBEsol": 0.06}, "spin_in_its_sphere_in_HSE06": {"s": 0.003, "p": 0.03}, "isotropic_a_MHz": {"HSE06": -22.2, "DD-PBE0": -22.3, "r²SCAN": -24.9, "PBEsol": -20.3}, "core's_part_of_a_in_HSE06_MHz": 4.9, "axial_b_MHz": {"HSE06": -6.82, "DD-PBE0": -6.89, "r²SCAN": -7.09, "PBEsol": -6.52}, "principal_values_in_HSE06_MHz": [-35.8, -15.4, -15.2], "axis_of_b_in_HSE06": "0.99 0.13 0.08", "quadrupole_coupling_eQVzz/h_MHz": {"HSE06": -2.15, "DD-PBE0": -2.15, "r²SCAN": -2.23, "PBEsol": -2.17}, "η_in_HSE06": 0.33}, {"nucleus": "¹⁷O", "count": 3, "place_Å": "0.86 -3.67 -1.21", "from_the_nearest_atom_with_the_most_spin_Å": 3.96, "neighbours": "4 Y at 2.25 to 2.31 Å", "spin_on_each_atom": {"HSE06": 0.032, "DD-PBE0": 0.032, "r²SCAN": 0.033, "PBEsol": 0.034}, "spin_in_its_sphere_in_HSE06": {"s": 0.001, "p": 0.009}, "isotropic_a_MHz": {"HSE06": -8.7, "DD-PBE0": -8.8, "r²SCAN": -10.2, "PBEsol": -8.36}, "core's_part_of_a_in_HSE06_MHz": 1.4, "axial_b_MHz": {"HSE06": -2.0, "DD-PBE0": -2.03, "r²SCAN": -2.44, "PBEsol": -1.97}, "principal_values_in_HSE06_MHz": [-12.7, -6.76, -6.64], "axis_of_b_in_HSE06": "0.00 1.00 0.08", "quadrupole_coupling_eQVzz/h_MHz": {"HSE06": -0.75, "DD-PBE0": -0.76, "r²SCAN": -0.83, "PBEsol": -0.76}, "η_in_HSE06": 0.43}, {"nucleus": "⁸⁹Y", "count": 3, "place_Å": "2.82 0.16 -2.46", "from_the_nearest_atom_with_the_most_spin_Å": 3.74, "neighbours": "6 O at 2.24 to 2.34 Å", "spin_on_each_atom": {"HSE06": 0.028, "DD-PBE0": 0.028, "r²SCAN": 0.027, "PBEsol": 0.033}, "spin_in_its_sphere_in_HSE06": {"p": 0.003, "d": 0.009, "f": 0.002}, "isotropic_a_MHz": {"HSE06": -0.76, "DD-PBE0": -0.69, "r²SCAN": 0.71, "PBEsol": -2.45}, "axial_b_MHz": {"HSE06": -0.6, "DD-PBE0": -0.59, "r²SCAN": -0.67, "PBEsol": -0.71}, "principal_values_in_HSE06_MHz": [-1.96, -0.24, -0.07], "axis_of_b_in_HSE06": "0.52 0.61 -0.60"}, {"nucleus": "¹⁷O", "count": 3, "place_Å": "-1.55 -4.09 -3.64", "from_the_nearest_atom_with_the_most_spin_Å": 5.69, "neighbours": "4 Y at 2.25 to 2.32 Å", "spin_on_each_atom": {"HSE06": 0.001, "DD-PBE0": 0.001, "r²SCAN": 0.002, "PBEsol": 0.002}, "spin_in_its_sphere_in_HSE06": {"p": 0.001}, "isotropic_a_MHz": {"HSE06": -1.31, "DD-PBE0": -1.29, "r²SCAN": -1.45, "PBEsol": -1.72}, "core's_part_of_a_in_HSE06_MHz": 0.15, "axial_b_MHz": {"HSE06": -0.29, "DD-PBE0": -0.29, "r²SCAN": -0.33, "PBEsol": -0.34}, "principal_values_in_HSE06_MHz": [-1.9, -1.04, -1.0], "axis_of_b_in_HSE06": "0.46 0.77 0.45", "quadrupole_coupling_eQVzz/h_MHz": {"HSE06": -0.84, "DD-PBE0": -0.85, "r²SCAN": -0.92, "PBEsol": -0.83}, "η_in_HSE06": 0.46}, {"nucleus": "¹⁷O", "count": 3, "place_Å": "-1.55 1.22 3.98", "from_the_nearest_atom_with_the_most_spin_Å": 4.44, "neighbours": "4 Y at 2.25 to 2.33 Å", "spin_on_each_atom": {"HSE06": 0.002, "DD-PBE0": 0.002, "r²SCAN": 0.002, "PBEsol": 0.003}, "spin_in_its_sphere_in_HSE06": {"p": 0.001}, "isotropic_a_MHz": {"HSE06": -0.85, "DD-PBE0": -0.84, "r²SCAN": -1.0, "PBEsol": -1.15}, "core's_part_of_a_in_HSE06_MHz": 0.1, "axial_b_MHz": {"HSE06": -0.24, "DD-PBE0": -0.23, "r²SCAN": -0.28, "PBEsol": -0.24}, "principal_values_in_HSE06_MHz": [-1.32, -0.63, -0.6], "axis_of_b_in_HSE06": "-0.23 0.07 0.97", "quadrupole_coupling_eQVzz/h_MHz": {"HSE06": -0.8, "DD-PBE0": -0.8, "r²SCAN": -0.87, "PBEsol": -0.78}, "η_in_HSE06": 0.47}, {"nucleus": "⁸⁹Y", "count": 3, "place_Å": "-2.52 0.16 -2.50", "from_the_nearest_atom_with_the_most_spin_Å": 3.56, "neighbours": "6 O at 2.19 to 2.38 Å", "spin_on_each_atom": {"HSE06": 0.001, "DD-PBE0": 0.001, "r²SCAN": 0.002, "PBEsol": 0.002}, "spin_in_its_sphere_in_HSE06": {"p": 0.002, "d": 0.001}, "isotropic_a_MHz": {"HSE06": 0.45, "DD-PBE0": 0.45, "r²SCAN": 0.51, "PBEsol": 0.52}, "axial_b_MHz": {"HSE06": -0.33, "DD-PBE0": -0.33, "r²SCAN": -0.34, "PBEsol": -0.37}, "principal_values_in_HSE06_MHz": [0.88, 0.68, -0.2], "axis_of_b_in_HSE06": "-0.46 0.89 -0.01"}], "agreement_between_methods": {"about": "Each is against HSE06. The overlap is 1 − Σ|s − s′|/Σ(|s| + |s′|) over all atoms, and is 1 where their spins are the same. The counts and the mean are over the shells above that have a principal value of 5 MHz or more in HSE06, and the mean is of the changes' sizes, in the principal value whose axis lies nearest to that of HSE06's largest. DD-PBE0 has nearly HSE06's share of exact exchange in this host, so their agreement is little test.", "DD-PBE0": {"overlap_of_the_atoms'_spins": 1.0, "shells_with_the_same_sign_of_a": "4 of 4", "same_strongest_shell": true, "mean_change_in_the_largest_principal_value_percent": 1}, "r²SCAN": {"overlap_of_the_atoms'_spins": 0.99, "shells_with_the_same_sign_of_a": "4 of 4", "same_strongest_shell": true, "mean_change_in_the_largest_principal_value_percent": 12}, "PBEsol": {"overlap_of_the_atoms'_spins": 0.95, "shells_with_the_same_sign_of_a": "4 of 4", "same_strongest_shell": true, "mean_change_in_the_largest_principal_value_percent": 13}}, "host_crystal": {"space_group": "Ia-3", "primitive_cell_Å": ["5.3045 5.3045 5.3045", "5.3045 -5.3045 -5.3045", "-5.3045 5.3045 -5.3045"], "supercell_matrix": [[-1, 1, 0], [0, -1, 1], [1, 2, 1]], "nearest_image_Å": 15}, "run_times": ["a rough start in PBEsol or PBEsol+U, an HSE06 relaxation, and the couplings in HSE06 and then in the three other methods, in VASP (160 atoms): 5,076 s on 32 vCPUs (AMD EPYC)."]}